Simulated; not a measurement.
{"formula": "K3Cr(OH)6", "space_group": "R-3c", "property": "magnetic ordering temperature, exchange couplings and magnons", "method": {"name": "r²SCAN+U (U = 1 eV on Cr) fit to collinear orders' energies, with a classical Monte Carlo", "program": "The DFT code and UppASD 6.0.2", "known_error": "On oxides and fluorides with a U it was mostly too low, and came within a quarter of the measured ordering temperature for 7 of 9 in our first test but only 1 of 11 in a second, where it gave 0.1 to 2 times the measured one, and it was far too high for a ferromagnetic iodide."}, "notes": ["These values belong to the calculated collinear order, which may well not be the real one, and another order would have others.", "The couplings are from the energies of collinear orders, with the relaxed crystal held. 10 runs were made, in cells of up to 64 atoms. The k-meshes have 16 to 32 points.", "The magnons are from linear spin-wave theory without anisotropy.", "The Curie–Weiss temperature is much rougher than an ordering temperature, and can have the wrong sign where couplings compete.", "A coupling's neighbours are the number of such pairs that an atom of its first site has, on average.", "With the same couplings, quantum spins S would have mean-field and Curie–Weiss temperatures (S + 1)/S times as large as these classical ones.", "With a U the couplings and magnons may still be too strong. Classical spins order too low, which can hide that in the temperature.", "The remaining notes are on the crystal's structure and ground state.", "In our tests on oxides, the gap in r²SCAN with a U missed measured ones by 0.5 eV on average, and was about as often too wide as too narrow.", "r²SCAN+U can choose the wrong magnetic order, or give one to a crystal that really has none."], "values": {"neel_temperature_K": 1.5, "mean_field_temperature_K": 4.5, "curie_weiss_temperature_K": -4.3, "model_keeps_the_order": true, "magnon_bandwidth_meV": 0.79, "fastest_magnon_speed_km_per_s": 0.63, "slowest_magnon_speed_km_per_s": 0.12, "mean_spins_with_what_they_induce_μB": {"Cr": 3.0}, "chief_couplings": [{"pair": "Cr–Cr", "distance_Å": 5.54, "neighbours": 2, "spins": "opposed", "J_meV": -0.55}, {"pair": "Cr–Cr", "distance_Å": 6.42, "neighbours": 6, "spins": "opposed", "J_meV": -0.01}, {"pair": "Cr–Cr", "distance_Å": 7.17, "neighbours": 6, "spins": "parallel", "J_meV": 0.0}]}, "structure": {"cell": {"a": 10.644, "c": 11.082}, "sites": [["K", "18e", 0.3777, 0, 0.25], ["Cr", "6b", 0, 0, 0], ["O", "36f", 0.0127, 0.1595, 0.3934], ["H", "36f", 0.0605, 0.1547, 0.3214]], "relaxed_in": "r²SCAN+U (U = 1 eV on Cr)", "starting_structure": "a calculated one from the Materials Project"}, "ground_state": {"method": "r²SCAN+U", "program": "dft", "energy_above_hull_meV_per_atom": 0, "magnetic_order": "antiferromagnetic"}, "notes_on_the_results": {"notes": ["They are fitted to E = −Σ J e·e over pairs of unit vectors, so a positive J favours parallel spins. There are 3 couplings, out to 7.2 Å, which take in those of longer bonds. The fit misses the energies by 0.00 meV per spin, where those energies span 1.1 meV per spin.", "All of one atom's couplings add up to: Cr +1.16 meV. In such a sum each counts as positive where it favours this order. In the model, parallel spins lie 1.1 meV per spin above this order, with the structure held.", "In the model this order is stable against every small turn, so no spiral, canting or other order lies lower."]}, "run_times": {"this_property": ["r²SCAN+U single point, 9 runs (spin-polarised): from 11 s (32 atoms, 32 k-points) to 38 s (64 atoms, 16 k-points) on 16 vCPUs, summing to 2.9 min.", "r²SCAN+U single point (32 atoms, 32 k-points, spin-polarised): 21 s on 4 vCPUs (AMD EPYC).", "UppASD, classical Heisenberg Monte Carlo temperature scan with the model's ground state and spin waves (2 spins and 14 couplings per cell, supercells of some thousands of spins): 33 s on 16 vCPUs (AMD EPYC).", "Together these used 56 vCPU-minutes."]}}